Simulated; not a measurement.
{"formula": "LiHgInBr4", "space_group": "C2/m", "property": "electric field gradients and quadrupole couplings", "method": {"name": "r²SCAN+rVV10", "program": "dft", "known_error": "These runs use's own PAW data, which differ from the ground state's."}, "notes": ["The gradients are for atoms at rest. Vzz is the tensor's principal value of largest size. A coupling is the size of eQVzz/h, for the isotope's tabulated quadrupole moment Q (Stone, IAEA, INDC(NDS)-0833, 2021). A site's number counts its element's sites in the structure's order.", "Spin–orbit coupling is left out, which can move the gradients at and beside Hg and In. In our tests it moved some heavy elements' by next to nothing, and Bi's in Bi₂Se₃ by over half.", "We haven't compared a gradient at Hg with measurement, so the known error doesn't cover it.", "The remaining notes are on the crystal's structure and ground state.", "The gap of a halide in r²SCAN+rVV10 is typically 25 to 35% too narrow, by our tests."], "caution": "The crystal's structure or ground state is in some doubt; see the notes after the results.", "values": {"sites": {"Li": {"Vzz_1e21_V_per_m2": 0.038, "asymmetry": 0.04, "isotope": "7Li", "quadrupole_coupling_size_MHz": 0.037, "highest_NQR_line_MHz": 0.018}, "Hg": {"Vzz_1e21_V_per_m2": -1.26, "asymmetry": 0.62, "Vzz_axis": "along b", "isotope": "201Hg", "quadrupole_coupling_size_MHz": 11.8, "highest_NQR_line_MHz": 6.25}, "In": {"Vzz_1e21_V_per_m2": 1.98, "asymmetry": 0.35, "isotope": "115In", "quadrupole_coupling_size_MHz": 37.0, "highest_NQR_line_MHz": 6.1}, "Br1": {"Vzz_1e21_V_per_m2": 38.7, "asymmetry": 0.05, "isotope": "79Br", "quadrupole_coupling_size_MHz": 289, "highest_NQR_line_MHz": 145}, "Br2": {"Vzz_1e21_V_per_m2": 35.6, "asymmetry": 0.22, "isotope": "79Br", "quadrupole_coupling_size_MHz": 266, "highest_NQR_line_MHz": 134}, "Br3": {"Vzz_1e21_V_per_m2": 35.8, "asymmetry": 0.3, "isotope": "79Br", "quadrupole_coupling_size_MHz": 267, "highest_NQR_line_MHz": 136}}}, "structure": {"cell": {"a": 12.661, "b": 7.752, "c": 10.066, "beta": 110.48}, "sites": [["Li", "4i", 0.2434, 0, 0.2182], ["Hg", "4i", 0.431, 0, 0.7094], ["In", "4i", 0.1519, 0, 0.7678], ["Br", "4i", 0.0354, 0, 0.1959], ["Br", "4i", 0.3107, 0, 0.007], ["Br", "8j", 0.1588, 0.2579, 0.618]], "relaxed_in": "r²SCAN+rVV10", "starting_structure": "a calculated one from the Alexandria database"}, "ground_state": {"method": "r²SCAN+rVV10", "program": "dft", "energy_above_hull_meV_per_atom": 125, "magnetic_order": "none"}, "notes_on_the_results": {"notes": ["The remaining notes are on the crystal's structure and ground state.", "The crystal's strongest bonds, judged by their lengths, formed layers before its relaxation, and now form a three-dimensional network."]}, "run_times": {"this_property": ["r²SCAN+rVV10 single point with electric field gradients (14 atoms, 96 k-points): 64 s on 4 vCPUs (Intel Xeon)."]}}